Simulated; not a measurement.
{"formula": "Ni5V(PO4)6", "space_group": "R3", "property": "relaxed structure and formation energy", "method": {"name": "r²SCAN+U (U = 2.4 eV on Ni and 1 eV on V)", "program": "dft", "known_error": "On oxides and halides with a U in our tests, it missed measured formation enthalpies by 0.03 eV per atom and volumes by 1% on average. Its competing phases and elements may have used any of our builds. Put on one zero, their energies agreed within 0.13 meV per atom in nine of ten, but about one magnetic run in fifty ended in another state."}, "notes": ["A learned potential took the relaxation's first steps, and DFT finished it. No distortion of lower symmetry was looked for, except any that an order of spins or orbitals brings, so the crystal may be unstable against one.", "The hull is built from a list of measured and predicted phases of these elements, in the same method. Most of those were relaxed by a learned potential and then loosely by DFT, which in a few left the potential's cell as it was.", "The energies of the metals with a U, and of O₂, F₂ and Cl₂, each have a shift that is fitted to measured formation enthalpies.", "A label such as Ni1 counts that element's sites, in the structure's order.", "The formation energy is relative to Ni's fitted energy, V's fitted energy, black P (measured enthalpies usually start from red P or else from white P, which lies higher) and O₂'s fitted energy.", "Its gap is called direct or indirect in the zone of the magnetic cell, which is twice as large as the crystal's primitive cell and folds its bands.", "In our tests on oxides of divalent Mn or Ni, the gap in r²SCAN with a U was mostly too narrow, by up to 1.8 eV.", "r²SCAN+U can choose the wrong magnetic order, or give one to a crystal that really has none."], "caution": "Some of these results are doubtful; see the notes after them.", "values": {"formation_energy_eV_per_atom": -1.95, "energy_above_hull_meV_per_atom": 120, "band_gap_eV": 0.28, "gap_is_direct": false, "least_direct_gap_eV": 0.31, "density_g_per_cm3": 3.6, "volume_Å3_per_atom": 11.71, "magnetic_order": "antiferromagnetic", "kind_of_order_is_decided_in_this_method": true, "net_moment_μB_per_formula_unit": 0.0, "dimensions_of_bonding": 3, "is_polar": true, "nearest_neighbours_Å": {"P–O": 1.5, "V–O": 1.78, "Ni–O": 1.95}, "neighbours": {"Ni1": "6 O (3 at 1.95 and 3 at 2.02 Å) [NiO₆ octahedron, angles 79 to 99°]", "Ni2": "6 O (3 at 2.07 and 3 at 2.08 Å) [NiO₆ octahedron, angles 76 to 103°]", "Ni3 and Ni4": "6 O at 1.95 to 2.08 Å [NiO₆ octahedron, angles 79 to 100°]", "Ni5": "6 O (3 at 2.10 and 3 at 2.11 Å)", "V": "6 O (3 at 1.78 and 3 at 1.97 Å) [VO₆ octahedron, uneven bonds, angles 77 to 97°]", "P1 and P2": "4 O at 1.50 to 1.59 Å", "O1, O3 and O4": "1 P at 1.50 to 1.53 Å and 1 Ni at 1.95 to 1.99 Å (P–O–Ni 146 to 157°)", "O2, O6 and O7": "1 P at 1.52 to 1.53 Å and 2 Ni at 2.02 to 2.10 Å", "O5": "1 P at 1.59 Å and 1 V at 1.78 Å (P–O–V 158°)", "O8": "1 P at 1.57 Å, 1 V at 1.97 Å and 1 Ni at 2.11 Å"}, "shortest_distances_of_other_pairs_Å": {"Ni–Ni": 2.81, "Ni–V": 2.92}, "lowest_mixture_of_other_formulas": [{"formula": "Ni2P2O7", "space_group": "P2_1/c", "share_of_atoms": 0.764, "formation_energy_eV_per_atom": -2.1, "structure_is_from": "the Materials Project"}, {"formula": "VO(PO4)", "space_group": "P4/n", "share_of_atoms": 0.194, "formation_energy_eV_per_atom": -2.397, "structure_is_from": "the Materials Project"}, {"formula": "O2", "share_of_atoms": 0.042}], "energy_above_that_mixture_meV_per_atom": 120}, "structure": {"cell": {"a": 8.494, "c": 20.244}, "sites": [["Ni", "3a", 0, 0, 0], ["Ni", "3a", 0, 0, 0.1393], ["Ni", "3a", 0, 0, 0.2792], ["Ni", "3a", 0, 0, 0.5037], ["Ni", "3a", 0, 0, 0.6428], ["V", "3a", 0, 0, 0.7868], ["P", "9b", 0.0002, 0.7016, 0.3933], ["P", "9b", 0.0033, 0.2971, 0.893], ["O", "9b", 0.01, 0.8097, 0.4531], ["O", "9b", 0.0427, 0.1994, 0.5724], ["O", "9b", 0.0543, 0.2192, 0.9514], ["O", "9b", 0.1365, 0.6723, 0.997], ["O", "9b", 0.1582, 0.4805, 0.4981], ["O", "9b", 0.156, 0.4875, 0.8764], ["O", "9b", 0.1595, 0.668, 0.7343], ["O", "9b", 0.1762, 0.157, 0.7196]], "relaxed_in": "r²SCAN+U (U = 2.4 eV on Ni and 1 eV on V)", "before_relaxation": {"source": "a calculated one from the Alexandria database", "space_group": "R3", "cell": {"a": 8.617, "c": 20.528}, "sites": [["Ni", "3a", 0, 0, 0], ["Ni", "3a", 0, 0, 0.1383], ["Ni", "3a", 0, 0, 0.2785], ["Ni", "3a", 0, 0, 0.4998], ["Ni", "3a", 0, 0, 0.6395], ["V", "3a", 0, 0, 0.7855], ["P", "9b", 0, 0.6995, 0.392], ["P", "9b", 0.0046, 0.3004, 0.8911], ["O", "9b", 0.0211, 0.8162, 0.4498], ["O", "9b", 0.0339, 0.1951, 0.5689], ["O", "9b", 0.0435, 0.2187, 0.9506], ["O", "9b", 0.1363, 0.6806, 0.9956], ["O", "9b", 0.1562, 0.4807, 0.4971], ["O", "9b", 0.1592, 0.4876, 0.875], ["O", "9b", 0.1587, 0.6694, 0.7347], ["O", "9b", 0.1744, 0.1581, 0.7171]]}}, "notes_on_the_results": {"notes": ["Through their 6 O, Ni1, Ni3 and Ni4 each share a face with 1 Ni, and corners with 6 P. Through its 6 O, Ni2 shares faces with 2 Ni, and corners with 6 P. Through its 6 O, Ni5 shares faces with 1 Ni and 1 V, and corners with 6 P. Through its 6 O, V shares a face with 1 Ni, and corners with 6 P. Through its 4 O, each P shares corners with 5 Ni and 1 V.", "No other structure of this formula was found to lie lower.", "Occupations of the d shells' natural orbitals, out of 1 for each spin, with U = 2.4 eV on Ni and 1 eV on V: Ni1, majority 1.00 × 3, 0.92 × 2 and minority 1.00 × 2, 0.99, 0.16 × 2; Ni2, majority 1.00 × 3, 0.99 × 2 and minority 0.99 × 3, 0.11 × 2; Ni3, majority 1.00 × 3, 0.99 × 2 and minority 0.97, 0.95 × 2, 0.13 × 2; Ni4, majority 1.00 × 3, 0.99 × 2 and minority 0.97 × 2, 0.96, 0.13 × 2. Other sites are left out.", "The electrons with a U may settle in several states, and this is the lowest that a search found in this cell."]}, "run_times": {"relaxation_and_ground_state": ["The learned potential PET-OMat, first guess at the structure, which DFT may not use (36 atoms): 18 s on 4 vCPUs (AMD EPYC).", "r²SCAN+U single point, 52 runs: from 12 s (36 atoms, 50 k-points, spin-polarised, light settings) to 2.0 min (72 atoms, 32 k-points, spin-polarised, light settings) on 16 vCPUs, summing to 42 min.", "r²SCAN+U search for the lowest filling of the orbitals, 2 runs (spin-polarised, light settings): 60 s (72 atoms, 4 k-points) and 5.3 min (36 atoms, 9 k-points) on 4 vCPUs (AMD EPYC).", "r²SCAN+U relaxation, 9 runs: from 25 s (36 atoms, 50 k-points, 8 steps) to 2.0 min (36 atoms, 50 k-points, spin-polarised, 14 steps) on 16 vCPUs (AMD EPYC), summing to 9.9 min.", "r²SCAN+U single point with band energies, 2 runs (72 atoms, 49 k-points, spin-polarised): 2.4 min (bands at 33 k-points) and 3.4 min (bands at 51 k-points) on 16 vCPUs (AMD EPYC).", "Together these used 16 vCPU-hours."]}}